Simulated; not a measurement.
{"formula": "Ba4B11O20F", "space_group": "Cmc2_1", "property": "relaxed structure and ground state", "method": {"name": "LAK", "program": "VASP 6.6.1", "in_general": "The crystal is relaxed with density functional theory in VASP, a plane-wave PAW code, using LAK, a meta-GGA functional, with spin. DFT starts from a learned potential's guess (PET-MAD or PET-OMat) where that lies near the starting structure, and from the starting structure too where the guess goes far. A few collinear magnetic orders are tried wherever a moment survives, and the relaxation keeps the starting symmetry unless such an order lowers it. All this is at 0 K, for perfectly ordered crystals, without zero-point energy, spin–orbit coupling, a Hubbard U or long-range dispersion forces. VASP gives the energies, forces and stresses, and our own optimiser moves the atoms and the cell, with the stress corrected for the finite cutoff."}, "structure": {"cell": {"a": 18.893, "b": 10.782, "c": 8.676}, "sites": [["Ba", "4a", 0, 0.0827, 0], ["Ba", "4a", 0, 0.3278, 0.3706], ["Ba", "8b", 0.1724, 0.2524, 0.7035], ["B", "4a", 0, 0.3284, 0.7818], ["B", "8b", 0.0652, 0.4168, 0.013], ["B", "8b", 0.148, 0.2538, 0.1053], ["B", "8b", 0.1624, 0.0989, 0.3155], ["B", "8b", 0.1799, 0.0326, 0.05], ["B", "8b", 0.19, 0.4669, 0.0315], ["O", "4a", 0, 0.2421, 0.6697], ["O", "4a", 0, 0.4758, 0.0565], ["O", "8b", 0.0629, 0.3699, 0.8495], ["O", "8b", 0.08, 0.3127, 0.1152], ["O", "8b", 0.1224, 0.4882, 0.521], ["O", "8b", 0.1431, 0.1442, 0.0042], ["O", "8b", 0.153, 0.0782, 0.4695], ["O", "8b", 0.1654, 0.0019, 0.2147], ["O", "8b", 0.1705, 0.2182, 0.2646], ["O", "8b", 0.2032, 0.3412, 0.0429], ["O", "8b", 0.2432, 0.4474, 0.5295], ["F", "4a", 0, 0.0891, 0.2964]], "relaxed_in": "LAK", "starting_structure": "a measured one from the Crystallography Open Database", "before_relaxation": {"space_group": "Cmc2_1", "cell": {"a": 18.811, "b": 10.715, "c": 8.603}, "sites": [["Ba", "4a", 0, 0.0865, 0], ["Ba", "4a", 0, 0.3266, 0.3717], ["Ba", "8b", 0.1743, 0.2508, 0.7132], ["B", "4a", 0, 0.3301, 0.7835], ["B", "8b", 0.0645, 0.4166, 0.0134], ["B", "8b", 0.1469, 0.2542, 0.1118], ["B", "8b", 0.1617, 0.0993, 0.3238], ["B", "8b", 0.1805, 0.0322, 0.059], ["B", "8b", 0.1903, 0.4664, 0.0361], ["O", "4a", 0, 0.2413, 0.6697], ["O", "4a", 0, 0.4785, 0.0554], ["O", "8b", 0.0621, 0.3686, 0.8509], ["O", "8b", 0.079, 0.3133, 0.1162], ["O", "8b", 0.1223, 0.4896, 0.5211], ["O", "8b", 0.143, 0.1431, 0.0106], ["O", "8b", 0.1534, 0.0794, 0.4788], ["O", "8b", 0.1665, 0.0025, 0.2238], ["O", "8b", 0.168, 0.2201, 0.2725], ["O", "8b", 0.2033, 0.3413, 0.0495], ["O", "8b", 0.2431, 0.4474, 0.5357], ["F", "4a", 0, 0.0881, 0.2976]]}}, "values": {"volume_Å3_per_atom": 12.27, "density_g_per_cm3": 3.79, "formation_energy_eV_per_atom": -2.872, "band_gap_eV": 5.31, "least_direct_gap_eV": 5.32, "magnetic_order": "none"}, "measured": ["Measured at an unlisted temperature: a = 18.811 Å, b = 10.715 Å and c = 8.603 Å (Wu et al., Journal of the American Chemical Society, 2013; COD 4119492). The relaxed volume is 1.9% larger. In the measured cell, the relaxed fractional coordinates put every atom within 0.06 Å of its measured place."], "notes_on_the_results": {"notes": ["Relaxed Ba₄B₁₁O₂₀F: space group Cmc2_1, 72 atoms in the primitive cell, 12.27 Å³ per atom, 3.79 g/cm³", "Neighbours: Ba1 has 2 F at 2.56 and 2.57 Å and 7 O at 2.78 to 3.38 Å [2 more O at 3.56 Å]. Ba2 has 1 F at 2.65 Å and 7 O (4 at 2.66 to 2.75 and 3 at 3.16 to 3.17 Å) [4 more O at 3.47 to 3.55 Å]. Ba3 has 10 O at 2.74 to 3.27 Å [2 more O at 3.83 to 3.90 Å]. B1, B4 and B6 have 3 O at 1.35 to 1.40 Å. B2, B3 and B5 have 4 O at 1.44 to 1.51 Å. O1 has 1 B at 1.35 Å and 4 Ba (1 at 2.75, 2 at 3.27 and 1 at 3.34 Å). O2 and O4 have 2 B at 1.44 to 1.46 Å (118° apart) and 2 Ba (1 at 2.66 to 2.69 and 1 at 3.07 to 3.16 Å). O3, O7, O8, O9 and O11 have 2 B at 1.37 to 1.51 Å (117 to 129° apart) and 1 Ba at 2.74 to 3.03 Å. O5 and O10 have 2 B at 1.37 to 1.51 Å (116 to 121° apart) and 2 Ba at 2.91 to 3.17 Å. O6 has 2 B at 1.45 and 1.47 Å (118° apart) and 2 Ba at 2.78 and 2.91 Å. F has 3 Ba (1 at 2.56, 1 at 2.57 and 1 at 2.65 Å). The shortest Ba–B distance is 3.26 Å.", "DFT ends in this structure both from the starting structure and from a learned potential's guess.", "Formation energy: −2.872 eV per atom, from bcc Ba (space group Im-3m), α-rhombohedral B (space group R-3m), O₂ molecules and F₂ molecules.", "Magnetism: no moments survive from a start with parallel spins.", "Band gap (LAK): 5.31 eV, indirect, from a point near k = (0, 0, 0.31) to Γ. At their nearest, the two edges' k-points lie 0.22 Å⁻¹ apart. The least direct gap is 5.32 eV, at Γ. Here k is in the reciprocal axes of the conventional cell."]}, "run_times": {"this_calculation": ["The learned potential PET-MAD, first guess at the structure, which DFT may not use (72 atoms): 32 s on 4 vCPUs (AMD EPYC).", "VASP, LAK single point, 3 runs (72 atoms): from 13 min (9 k-points, spin-polarised, light settings) to 31 min (36 k-points) on 16 vCPUs, summing to 59 min.", "The learned potential PET-OMat, finite-difference Hessian to precondition DFT's relaxation, 2 runs (72 atoms): 31 to 34 s each on 4 vCPUs (Intel Xeon).", "VASP, LAK relaxation, 2 runs (72 atoms, 6 steps): 36 min (9 k-points) and 41 min (6 k-points) on 16 vCPUs (AMD EPYC).", "VASP, LAK single point with band energies (72 atoms, 16 k-points, bands at 51 k-points): 1.7 h on 16 vCPUs (AMD EPYC).", "Together these used 63 vCPU-hours."]}}